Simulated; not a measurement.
{"formula": "WN", "space_group": "Pm-3m", "property": "Bader charges", "method": {"name": "r²SCAN, with Bader's analysis of the density", "program": "our DFT code", "known_error": "In our tests on over 100 crystals, our DFT code's and VASP's mean charges of an element differed by 0.01 e in the median, and by about 0.3 e at most, in perchlorates, where our DFT code's match a calculation with all the electrons."}, "notes": ["A Bader charge is not an oxidation state: in a salt it's usually smaller, and in an alloy it also counts how the atoms share the space.", "Our own script averages the atoms' charges, and gives any maximum of the density on a bond between two like atoms of a non-metal or metalloid to those atoms.", "Electrons between the atoms, as in an electride, count as an atom's unless the density has a maximum there.", "The values leave out spin–orbit coupling."], "structure": {"cell": {"a": 4.101}, "sites": [["W", "3c", 0, 0.5, 0.5], ["N", "3d", 0.5, 0, 0]], "relaxed_in": "r²SCAN", "starting_structure": "a calculated one from the Open Quantum Materials Database"}, "values": {"mean_charges_e": {"W": 1.51, "N": -1.51}, "mean_basin_volumes_Å3": {"W": 12.3, "N": 10.7}}, "ground_state": {"method": "r²SCAN", "program": "our DFT code", "energy_above_hull_meV_per_atom": 0, "magnetic_order": "none"}, "run_times": {"this_property": ["Our DFT code, r²SCAN single point with Bader charges (6 atoms, 1,372 k-points): 9 s on 4 vCPUs (AMD EPYC)."]}}